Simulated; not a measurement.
{"formula": "CaMn(SeO4)2", "space_group": "R-3", "property": "orbital make-up of the electronic states", "method": {"name": "r²SCAN+U (U = 1.7 eV on Mn), with Löwdin's projections of the states", "program": "our DFT code", "known_error": "In our tests on eleven compounds of Cr to Ni, VASP's U, which acts on other orbitals than our DFT code's, gave the d states 1 to 9 points more of the valence edge, in one made the lowest empty state another band's, and moved the d states' centre up by up to 0.4 eV and the anion's p down by up to 0.6 in the five where those were compared, while another choice of orbitals often changes a share by 10 to 60% of itself."}, "notes": ["Our DFT code projects the states on free atoms' orbitals, made orthogonal by Löwdin's method, and our own script averages over energy, so counts and shares are approximate.", "A shell's centre is the mean energy of the middle 80% of its filled states, over all its element's atoms, and its marks are the means around their 10% and 90% points. Its count includes its share of the bonds, so a formally empty shell has one too.", "What a shell has below the lowest energy that is counted, as in the 2s bands of N, O and F, is left out, so its count can be short.", "Energies are from the valence-band top, and states are counted down to −12 eV. A shell may have gaps between its marks, so its centre is a mean and needn't be a level. Weight in a distant band can pull a mark far out, and the centre too.", "The U lowers the filled states of the shell that it acts on and raises the empty ones, so these figures depend on its size.", "The shares of the highest filled and the lowest empty state are means over any states that are degenerate with them. Those within 0.3 eV can differ, since a flatter band nearby can outweigh that state.", "The empty d shell of Ca is projected on for the shares, and not for the counts.", "The d shell of Ca is wide enough to take in part of the neighbours' states, so its weight in the filled states can be too high.", "These states are calculated without spin–orbit coupling, which would split Se 4p.", "The remaining notes are on the crystal's structure and ground state.", "In our tests on oxides of divalent Mn or Ni, the gap in r²SCAN with a U was mostly too narrow, by up to 1.8 eV.", "r²SCAN+U can choose the wrong magnetic order, or give one to a crystal that really has none."], "caution": "Some of these results are doubtful; see the notes after them.", "values": {"filled_shells": {"Mn 3d": {"electrons_per_atom": 5.1, "centre_eV": -1.96, "lower_mark_eV": -4.4, "upper_mark_eV": -0.2}, "Se 4p": {"electrons_per_atom": 1.4, "centre_eV": -6.58, "lower_mark_eV": -7.1, "upper_mark_eV": -4.6}, "O 2p": {"electrons_per_atom": 4.9, "centre_eV": -3.5, "lower_mark_eV": -7.1, "upper_mark_eV": -1.6}}, "shares_within_0.3_eV_of_the_valence_band_top_percent": {"Mn 3d": 56, "O 2p": 39, "Se 4p": 1, "Ca 3d": 1, "the rest": 4}, "shares_within_0.3_eV_of_the_conduction_band_bottom_percent": {"O 2p": 29, "Se 4p": 1, "the rest": 70}, "shares_of_the_highest_filled_state_percent": {"Mn 3d": 51, "O 2p": 46, "the rest": 3}, "shares_of_the_lowest_empty_state_percent": {"O 2p": 26, "Se 4p": 1, "the rest": 73}, "other_spins_edge_below_the_valence_band_top_eV": 1.48, "other_spins_edge_above_the_conduction_band_bottom_eV": 0.24, "top_and_bottom_have_opposite_spins": false}, "structure": {"cell": {"a": 4.966, "c": 21.238}, "sites": [["Ca", "3a", 0, 0, 0], ["Mn", "3b", 0, 0, 0.5], ["Se", "6c", 0, 0, 0.2509], ["O", "6c", 0, 0, 0.3283], ["O", "18f", -0.0181, 0.3084, 0.2284]], "relaxed_in": "r²SCAN+U (U = 1.7 eV on Mn)", "starting_structure": "a guess, made by putting other elements into a known structure and scaling its cell"}, "ground_state": {"method": "r²SCAN+U", "program": "our DFT code", "energy_above_hull_meV_per_atom": 125, "magnetic_order": "ferromagnetic", "kind_of_order_is_decided_in_this_method": false}, "notes_on_the_results": {"notes": ["The rest of the states lies in shells that aren't named, such as most elements' outer s, or in no orbital, as between the atoms. At the conduction-band bottom it is so large that the named shells are a poor description. Most metals' empty p shells aren't projected on, so their neighbours' counts and shares take in part of that weight.", "The remaining notes are on the crystal's structure and ground state.", "The magnetic order is undecided, since the lowest states are too close to rank with confidence.", "The gap depends on the order: in r²SCAN+U and on the same k-points, another state, with opposed spins and no net moment, has a gap that is 0.13 eV wider."]}, "run_times": {"this_property": ["Our DFT code, r²SCAN+U single point with density of states, 2 runs (12 atoms, 6×6×6 k-mesh, 13×13×13 k-mesh for the density of states, spin-polarised): 42 to 44 s each on 16 vCPUs (AMD EPYC).", "Of these, the runs added for the analysis of the shells (methods run: r²SCAN+U) used 12 vCPU-minutes.", "Of these, the runs added for the analysis of the band edges (methods run: r²SCAN+U) used 11 vCPU-minutes.", "A calculation may also rest on runs that weren't added for it."]}}